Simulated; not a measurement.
{"material": "amorphous Hf₀.₉P₀.₁O₂.₀₅ on monolayer MoS₂", "family": "amorphous insulators on monolayer channels", "design": {"channel": "MoS2", "host": "Hf", "guest": "P", "share": 0.1, "nitrogen": 0}, "what": "one cell of amorphous Hf₀.₉P₀.₁O₂.₀₅", "formula": "Hf32O74P4", "method": "Quenched from the melt with the learned potential PET-MAD, which also gave the vibrations, and relaxed with its cell in r²SCAN (our DFT code). The gap with vibrations is from one snapshot, so its difference from the gap at rest is noisy. A gap is at Γ. It passes over one filled level for every 20 anions, and up to as many empty ones that are spread over fewer than ten atoms. The optical permittivity is from r²SCAN in VASP.", "check_against_measurements": {"summary": "This method failed its check, against 20 barriers for holes by photoemission on MoS₂ and WS₂ of one or more layers. A change of insulator was 1.31 eV off (root mean square), where 0.5 was allowed and predicting no change gives 1.28. The values were 1.0 eV off, and the worst, one each of TiO₂ and ZnO, 2.5 eV. Three changes of channel on silica were 0.95 eV off, against 0.57. Six conduction edges by internal photoemission were from 0.4 eV too low to 1.4 eV too high. These figures are from before hydrogen was tethered to the anions in the melt. The channel's gap, which the barrier for electrons subtracts, is unchecked, as are the density, the permittivity and the bonds.", "properties": {}}, "caveats": ["By our own rule, a cell is partly crystallised if its cations' strongest Bragg peak is over half a perfect crystal's. Glassy ones have 0.15 to 0.4 of it, and some lie between.", "The hybrid's gaps of these glasses can miss those of real films by about 2 eV either way. Silica's is 9.9 eV against a measured 8.9 (Afanas'ev and Stesmans, 2000)."], "quench_ps": 13.8, "partly_crystallised": false, "density_g_cm3": 7.996, "optical_permittivity_zz": 3.788, "gap_ev": {"r2scan": 4.644, "hse06": 5.748, "dielectric_dependent_pbe0": 6.654, "dielectric_dependent_pbe0_with_vibrations": 6.31}, "cations": {"Hf": {"anions_around": 6.312, "median_bond_angstrom": 2.102}, "P": {"anions_around": 4.0, "median_bond_angstrom": 1.53}}, "largest_force_left_ev_angstrom": 0.026, "structure_from_learned_potential": {"lattice_angstrom": [[11.39, 0.0, 0.0], [0.0, 11.39, 0.0], [0.0, 0.0, 11.39]], "sites_fractional": [["Hf", 0.4152, 0.626, 0.1091], ["O", 0.4972, 0.754, 0.9953], ["O", 0.3581, 0.9968, 0.311], ["Hf", 0.6769, 0.5475, 0.2967], ["O", 0.2438, 0.2639, 0.0856], ["O", 0.9269, 0.9971, 0.566], ["O", 0.4057, 0.284, 0.8834], ["P", 0.9751, 0.6658, 0.6852], ["O", 0.6002, 0.6121, 0.6685], ["O", 0.9846, 0.0904, 0.3753], ["O", 0.1527, 0.6244, 0.4188], ["O", 0.7408, 0.2376, 0.2845], ["O", 0.2992, 0.0602, 0.0374], ["O", 0.2406, 0.8642, 0.882], ["O", 0.6556, 0.6493, 0.4493], ["Hf", 0.1714, 0.6638, 0.2531], ["O", 0.0302, 0.5548, 0.7372], ["O", 0.9654, 0.2808, 0.6306], ["Hf", 0.0528, 0.1148, 0.6445], ["Hf", 0.7809, 0.4709, 0.9018], ["O", 0.7227, 0.8296, 0.5561], ["Hf", 0.243, 0.2078, 0.9126], ["Hf", 0.6358, 0.8284, 0.1292], ["O", 0.1945, 0.4111, 0.6523], ["P", 0.9078, 0.9971, 0.4287], ["O", 0.6911, 0.9243, 0.9917], ["O", 0.212, 0.1563, 0.2732], ["O", 0.4645, 0.4519, 0.1592], ["O", 0.5797, 0.8374, 0.3135], ["Hf", 0.0596, 0.3815, 0.7706], ["Hf", 0.3794, 0.1346, 0.1928], ["O", 0.2351, 0.4153, 0.2574], ["O", 0.2163, 0.8314, 0.3701], ["O", 0.0884, 0.9764, 0.7585], ["Hf", 0.8066, 0.2715, 0.6982], ["Hf", 0.8181, 0.2854, 0.1412], ["O", 0.0803, 0.1346, 0.9673], ["P", 0.3036, 0.4793, 0.6195], ["O", 0.5963, 0.6507, 0.1749], ["O", 0.736, 0.909, 0.7729], ["O", 0.926, 0.93, 0.9647], ["Hf", 0.5356, 0.6334, 0.8403], ["Hf", 0.5514, 0.7727, 0.5958], ["O", 0.6005, 0.4307, 0.8488], ["O", 0.8658, 0.1055, 0.7532], ["Hf", 0.676, 0.294, 0.4346], ["Hf", 0.7484, 0.8107, 0.3815], ["Hf", 0.3894, 0.415, 0.3265], ["P", 0.2165, 0.936, 0.77], ["O", 0.697, 0.3783, 0.0347], ["Hf", 0.0882, 0.152, 0.1435], ["O", 0.8162, 0.753, 0.0688], ["O", 0.3667, 0.6368, 0.2904], ["Hf", 0.3722, 0.9014, 0.0023], ["Hf", 0.1764, 0.01, 0.3601], ["Hf", 0.6009, 0.0776, 0.9791], ["O", 0.1638, 0.068, 0.5247], ["Hf", 0.1519, 0.4258, 0.1063], ["O", 0.5134, 0.2037, 0.0764], ["O", 0.5594, 0.9648, 0.608], ["O", 0.8782, 0.6352, 0.596], ["O", 0.5102, 0.9736, 0.1161], ["O", 0.3349, 0.7999, 0.1488], ["O", 0.0013, 0.311, 0.1408], ["O", 0.0514, 0.5362, 0.2089], ["O", 0.2854, 0.6117, 0.6299], ["O", 0.7816, 0.4293, 0.4466], ["O", 0.4807, 0.9858, 0.8853], ["O", 0.2397, 0.5846, 0.0938], ["O", 0.9146, 0.1021, 0.1242], ["O", 0.4342, 0.2484, 0.3111], ["O", 0.4075, 0.7758, 0.4939], ["Hf", 0.516, 0.3736, 0.0072], ["O", 0.2623, 0.8761, 0.6601], ["O", 0.8043, 0.4646, 0.2046], ["O", 0.9119, 0.532, 0.9927], ["O", 0.8105, 0.4541, 0.7262], ["O", 0.7708, 0.9027, 0.2207], ["O", 0.0889, 0.978, 0.2006], ["O", 0.0649, 0.743, 0.6234], ["O", 0.2901, 0.0534, 0.7838], ["O", 0.7558, 0.1664, 0.9972], ["O", 0.5709, 0.4262, 0.3743], ["O", 0.0274, 0.7533, 0.1764], ["O", 0.6425, 0.3647, 0.6153], ["O", 0.1525, 0.379, 0.9193], ["O", 0.3482, 0.4428, 0.4988], ["O", 0.8133, 0.6707, 0.2958], ["Hf", 0.7328, 0.5345, 0.5819], ["Hf", 0.7437, 0.9957, 0.6258], ["O", 0.8971, 0.3095, 0.8642], ["O", 0.9357, 0.8739, 0.3794], ["O", 0.1367, 0.2167, 0.7626], ["O", 0.4389, 0.5356, 0.9546], ["Hf", 0.4659, 0.0551, 0.7208], ["O", 0.4313, 0.1997, 0.6362], ["Hf", 0.2166, 0.7374, 0.532], ["Hf", 0.4024, 0.823, 0.3217], ["Hf", 0.9058, 0.6108, 0.1499], ["Hf", 0.9323, 0.9029, 0.1451], ["O", 0.7723, 0.0036, 0.4245], ["O", 0.4027, 0.4596, 0.7101], ["O", 0.5991, 0.1599, 0.7971], ["O", 0.7063, 0.6443, 0.8873], ["Hf", 0.9095, 0.105, 0.9305], ["O", 0.482, 0.7745, 0.7533], ["O", 0.7326, 0.1726, 0.5661], ["Hf", 0.8043, 0.8082, 0.8935], ["Hf", 0.5092, 0.3215, 0.7291], ["O", 0.9239, 0.7354, 0.788]]}, "structure_after_r2scan": {"lattice_angstrom": [[11.087, -0.067, -0.259], [-0.067, 11.37, -0.005], [-0.259, -0.005, 11.571]], "sites_fractional": [["Hf", 0.4231, 0.62, 0.1126], ["O", 0.4859, 0.7668, 0.0282], ["O", 0.3835, 0.9954, 0.3286], ["Hf", 0.6971, 0.5374, 0.2965], ["O", 0.2391, 0.2766, 0.069], ["O", 0.9194, 0.0016, 0.5802], ["O", 0.4009, 0.2977, 0.8824], ["P", 0.9801, 0.6798, 0.685], ["O", 0.6018, 0.6076, 0.6501], ["O", 0.9984, 0.0909, 0.4078], ["O", 0.161, 0.6316, 0.413], ["O", 0.7316, 0.2393, 0.2782], ["O", 0.2866, 0.0519, 0.0857], ["O", 0.2151, 0.8794, 0.9019], ["O", 0.6883, 0.642, 0.4395], ["Hf", 0.1797, 0.6729, 0.2448], ["O", 0.0436, 0.5728, 0.7379], ["O", 0.9488, 0.2701, 0.6162], ["Hf", 0.0644, 0.1201, 0.6218], ["Hf", 0.7873, 0.4617, 0.8957], ["O", 0.7108, 0.8348, 0.5429], ["Hf", 0.2279, 0.2387, 0.8979], ["Hf", 0.6439, 0.8171, 0.1237], ["O", 0.187, 0.4185, 0.643], ["P", 0.9111, 0.995, 0.4437], ["O", 0.6826, 0.9187, 0.9833], ["O", 0.237, 0.1628, 0.2747], ["O", 0.4669, 0.4425, 0.1595], ["O", 0.589, 0.8265, 0.3004], ["Hf", 0.0389, 0.3936, 0.748], ["Hf", 0.4085, 0.1267, 0.209], ["O", 0.238, 0.4092, 0.2463], ["O", 0.2229, 0.8404, 0.3745], ["O", 0.081, 0.9862, 0.7463], ["Hf", 0.7923, 0.2637, 0.6863], ["Hf", 0.8228, 0.282, 0.1444], ["O", 0.0825, 0.1367, 0.9559], ["P", 0.3014, 0.4843, 0.6156], ["O", 0.6116, 0.6367, 0.1698], ["O", 0.7008, 0.8746, 0.7515], ["O", 0.916, 0.9333, 0.9517], ["Hf", 0.5309, 0.5953, 0.8143], ["Hf", 0.5553, 0.7808, 0.6208], ["O", 0.6061, 0.4153, 0.8425], ["O", 0.8209, 0.0969, 0.7569], ["Hf", 0.6473, 0.2826, 0.4189], ["Hf", 0.761, 0.8045, 0.3799], ["Hf", 0.3898, 0.4266, 0.3286], ["P", 0.2074, 0.9544, 0.7922], ["O", 0.7058, 0.3795, 0.0332], ["Hf", 0.1128, 0.1484, 0.1321], ["O", 0.8117, 0.7497, 0.0569], ["O", 0.3792, 0.623, 0.2936], ["Hf", 0.3592, 0.9035, 0.0253], ["Hf", 0.1945, 0.0194, 0.364], ["Hf", 0.5919, 0.0728, 0.9798], ["O", 0.1944, 0.0665, 0.5304], ["Hf", 0.1433, 0.4303, 0.0963], ["O", 0.5117, 0.2041, 0.0776], ["O", 0.5397, 0.9686, 0.6135], ["O", 0.8812, 0.6414, 0.595], ["O", 0.513, 0.9825, 0.124], ["O", 0.3205, 0.7955, 0.1703], ["O", 0.0096, 0.3052, 0.1378], ["O", 0.0584, 0.5423, 0.2069], ["O", 0.2877, 0.6168, 0.626], ["O", 0.7772, 0.4139, 0.446], ["O", 0.4576, 0.9778, 0.8965], ["O", 0.242, 0.5871, 0.09], ["O", 0.9271, 0.0996, 0.1125], ["O", 0.473, 0.2491, 0.3333], ["O", 0.4132, 0.7758, 0.5022], ["Hf", 0.5201, 0.3714, 0.0102], ["O", 0.2877, 0.9062, 0.6974], ["O", 0.8231, 0.4585, 0.2039], ["O", 0.9231, 0.5227, 0.9921], ["O", 0.8333, 0.4479, 0.7184], ["O", 0.7874, 0.8997, 0.2181], ["O", 0.0887, 0.9865, 0.2161], ["O", 0.0713, 0.7583, 0.6242], ["O", 0.2724, 0.0756, 0.82], ["O", 0.7507, 0.1644, 0.0019], ["O", 0.5702, 0.4446, 0.379], ["O", 0.0338, 0.7603, 0.1656], ["O", 0.6339, 0.3592, 0.6172], ["O", 0.1328, 0.3944, 0.9022], ["O", 0.3467, 0.4437, 0.5001], ["O", 0.828, 0.6715, 0.2854], ["Hf", 0.7372, 0.5268, 0.5713], ["Hf", 0.728, 0.9961, 0.6217], ["O", 0.8883, 0.2975, 0.8556], ["O", 0.9454, 0.8713, 0.4055], ["O", 0.1257, 0.2314, 0.7454], ["O", 0.4527, 0.5367, 0.9586], ["Hf", 0.4357, 0.0412, 0.7274], ["O", 0.3998, 0.1895, 0.6474], ["Hf", 0.2162, 0.743, 0.5263], ["Hf", 0.4139, 0.8196, 0.3326], ["Hf", 0.9094, 0.6132, 0.1425], ["Hf", 0.936, 0.9105, 0.1308], ["O", 0.7748, 0.0041, 0.419], ["O", 0.4046, 0.4627, 0.7111], ["O", 0.5755, 0.1515, 0.8053], ["O", 0.7061, 0.6295, 0.8746], ["Hf", 0.9028, 0.1131, 0.9237], ["O", 0.4808, 0.7517, 0.7692], ["O", 0.7039, 0.1649, 0.5564], ["Hf", 0.793, 0.8055, 0.8829], ["Hf", 0.5005, 0.3057, 0.7283], ["O", 0.9257, 0.7481, 0.7834]]}, "run_times": ["r²SCAN and HSE06 on the channel in our DFT code, 2 runs (3 to 12 atoms): 8 to 30 s each on 16 vCPUs (AMD EPYC, Intel Xeon).", "melt, quench and vibrations of the glass with PET-MAD, 6 runs (110 atoms): 2,249 to 2,726 s each on 4 vCPUs (AMD EPYC).", "r²SCAN relaxation of the glass in our DFT code, 6 runs (110 atoms): 255 to 842 s each on 16 vCPUs (AMD EPYC).", "levels of the glass in our DFT code, once with HSE06 and twice with dielectric-dependent PBE0, 6 runs (110 atoms): 584 to 987 s each on 16 vCPUs (AMD EPYC, Intel Xeon).", "melt and quench of the film with PET-MAD, 16 runs (125 atoms): 1,835 to 2,173 s each on 4 vCPUs (AMD EPYC).", "relaxation of the sheet on the film with PET-MAD and D3, 16 runs (161 atoms): 470 to 1,150 s each on 4 vCPUs (AMD EPYC).", "r²SCAN+rVV10 relaxation of the stack in our DFT code, 16 runs (161 atoms): 101 to 200 s each on 16 vCPUs (AMD EPYC, Intel Xeon)."]}